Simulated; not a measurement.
{"material": "Pd(001) on LiGaO₂(010) (β-NaFeO₂ structure)", "family": "metal films on oxides and halides", "design": {"metal": "Pd(001)", "substrate": "LiGaO2(010)"}, "interface": "Pd(001) on LiGaO₂(010) (β-NaFeO₂ structure)", "metal_structure": "fcc", "model": "A clean film on a clean face, at 0 K. It is strained to a common cell with at least six of its atoms to a layer, and never to a smaller one or a multiple of that, even where the two lattices match, so it usually meets the face at many different sites. The work of adhesion is the work to part them, or twice the metal's surface energy if that is less. The contact angle follows from it by the Young–Dupré equation.", "method": "r²SCAN+rVV10 with PAW at 450 eV, in the DFT code. The learned potential PET-MAD searched for the face's reconstruction and the film's placing, and DFT relaxed the lowest that it found, with the ceramic's lower half held and the film's outer layers rigid. There is no dipole correction. Each material's crystal and surface energy, and an insulator's band edges, were calculated once beforehand, and aren't among this design's timed runs.", "check_against_measurements": {"summary": "The work of adhesion was compared with published wetting, mostly read at second hand (Harding 1970, Ogino 1973, Li 1992, Gladkikh 2015, and others). Nearly all is of liquid drops, whose works were divided by 0.78, the median ratio of the liquids' measured tensions to the calculated surface energies. On 46 pairs, changes were 0.73 J/m² off, against 0.84 for predicting none, but changes of substrate alone were no better than predicting none, and Fe, Co and Ni on silica came out about 1 J/m² too low. So the least change is supported only for a change of metal. A single contact angle, fitted to all pairs, does better, at 0.60. Pairs that reacted in the laboratory were left out, though some are allowed here, such as Ti on MgO. The angle was not scored, and the height and the barrier are unchecked. Three pairs that were found later, on Y₂O₃ and BaTiO₃, were missed by 0.4 to 0.6 J/m², and leave those figures nearly as they are. Only 16 of the listed crystals were compared, so the rest are unchecked, as are films of Sb, Bi and compounds.", "properties": {"work of adhesion": {"bar": "missed, with an error in a change of 0.73 J/m² where at most 0.45 was allowed, and 73% of signs right where 80% were needed", "least_change_taken_as_resolved": "0.8 J/m²"}}, "failed": {"a work of adhesion's change between two substrates": "an error in a change of 0.68 J/m², against a bar of 0.45 and 0.60 for predicting no change"}}, "work_of_adhesion_J_per_m2": 1.52, "work_to_part_J_per_m2": 1.52, "work_to_part_before_sides_relax_J_per_m2": 2.02, "work_to_part_by_PET_MAD_J_per_m2": 1.15, "given_back_as_sides_relax_J_per_m2": {"film": 0.07, "ceramic": 0.43}, "contact_angle_degrees": 106, "metal_surface_energy_J_per_m2": 2.1, "ceramic_surface_energy_mean_of_both_faces_J_per_m2": 1.57, "first_layer_above_highest_ceramic_atom_angstrom": 1.92, "first_layer_to_nearest_ceramic_atom": {"Pd–O": {"least_angstrom": 2.08, "mean_angstrom": 2.62, "film_atoms": 14, "film_atoms_near_the_least": 7, "near_means_within_angstrom": 0.35}, "Pd–Ga": {"least_angstrom": 2.39, "mean_angstrom": 2.91, "film_atoms": 14, "film_atoms_near_the_least": 5, "near_means_within_angstrom": 0.35}, "Pd–Li": {"least_angstrom": 2.49, "mean_angstrom": 3.17, "film_atoms": 14, "film_atoms_near_the_least": 5, "near_means_within_angstrom": 0.35}}, "in_the_top_angstrom_of_a_cell_of_the_bare_face": "2 O, 1 Li and 1 Ga", "area_angstrom2": 107.2, "film_principal_strains": [0.0354, -0.0237], "angle_as_laid_between_film_shortest_in_plane_bond_and_face_shortest_repeat_degrees": 0.0, "k_mesh": [5, 2, 1], "electron_barrier_with_HSE06_edges_eV": 2.13, "ceramic_HSE06_gap_on_its_mesh_eV": 5.12, "barrier_range_over_the_middle_atoms_eV": 0.31, "barrier_definition": "The bulk's HSE06 conduction edge, lined up on the electrostatic potential at the slab's middle atoms, less the slab's r²SCAN+rVV10 Fermi level. The range is the span of those atoms' line-ups. That span is between single sites of a thin, relaxed slab, and isn't the mean's error. In 173 test designs the innermost atoms alone moved the mean by at most about 0.25 eV.", "bulk_HSE06_and_r2SCAN_edges_seconds_on_16_CPUs": 58, "crystals": ["LiGaO₂ is indexed in Pna21, with a = 5.373 Å, b = 6.331 Å, c = 4.986 Å, as DFT relaxed it. It started from the Crystallography Open Database's entry 1526802, which PET-MAD relaxed first."], "structure_relaxed_by_PET_MAD": {"cell_angstrom": [[0.0, 5.373, 0.0], [-19.945, 0.0, 0.0], [0.0, 0.0, 30.169]], "elements": ["O", "O", "O", "O", "Ga", "Ga", "Ga", "Ga", "Li", "Li", "Li", "Li", "O", "O", "O", "O", "O", "O", "O", "O", "Li", "Li", "Li", "Li", "Ga", "Ga", "Ga", "Ga", "O", "O", "O", "O", "O", "O", "O", "O", "Ga", "Ga", "Ga", "Ga", "Li", "Li", "Li", "Li", "O", "O", "O", "O", "O", "O", "O", "O", "Li", "Li", "Li", "Li", "Ga", "Ga", "Ga", "Ga", "O", "O", "O", "O", "O", "O", "O", "O", "Ga", "Ga", "Ga", "Ga", "Li", "Li", "Li", "Li", "O", "O", "O", "O", "O", "O", "O", "O", "Li", "Li", "Li", "Li", "Ga", "Ga", "Ga", "Ga", "O", "O", "O", "O", "O", "O", "O", "O", "Ga", "Ga", "Ga", "Ga", "Li", "Li", "Li", "Li", "O", "O", "O", "O", "O", "O", "O", "O", "Li", "Li", "Li", "Li", "Ga", "Ga", "Ga", "Ga", "O", "O", "O", "O", "Pd", "Pd", "Pd", "Pd", "Pd", "Pd", "Pd", "Pd", "Pd", "Pd", "Pd", "Pd", "Pd", "Pd", "Pd", "Pd", "Pd", "Pd", "Pd", "Pd", "Pd", "Pd", "Pd", "Pd", "Pd", "Pd", "Pd", "Pd", "Pd", "Pd", "Pd", "Pd", "Pd", "Pd", "Pd", "Pd", "Pd", "Pd", "Pd", "Pd", "Pd", "Pd", "Pd", "Pd", "Pd", "Pd", "Pd", "Pd", "Pd", "Pd", "Pd", "Pd", "Pd", "Pd", "Pd", "Pd"], "positions_angstrom": [[-14.31, 4.988, 5.5], [-9.324, 4.988, 5.5], [-4.338, 4.988, 5.5], [-19.297, 4.988, 5.5], [-15.015, 3.453, 5.855], [-10.028, 3.453, 5.855], [-5.042, 3.453, 5.855], [-0.056, 3.453, 5.855], [-12.487, 4.929, 5.558], [-7.501, 4.929, 5.558], [-2.515, 4.929, 5.558], [-17.474, 4.929, 5.558], [-11.775, 3.11, 5.654], [-6.789, 3.11, 5.654], [-1.803, 3.11, 5.654], [-16.762, 3.11, 5.654], [-14.282, 2.325, 7.083], [-9.296, 2.325, 7.083], [-4.309, 2.325, 7.083], [-19.268, 2.325, 7.083], [-14.899, 0.525, 7.061], [-9.912, 0.525, 7.061], [-4.926, 0.525, 7.061], [-19.885, 0.525, 7.061], [-12.434, 2.236, 7.132], [-7.447, 2.236, 7.132], [-2.461, 2.236, 7.132], [-17.42, 2.236, 7.132], [-11.877, 0.49, 7.204], [-6.891, 0.49, 7.204], [-1.905, 0.49, 7.204], [-16.864, 0.49, 7.204], [-11.88, 3.174, 8.642], [-6.894, 3.174, 8.642], [-1.908, 3.174, 8.642], [-16.867, 3.174, 8.642], [-12.438, 4.931, 8.702], [-7.452, 4.931, 8.702], [-2.466, 4.931, 8.702], [-17.425, 4.931, 8.702], [-14.908, 3.132, 8.771], [-9.921, 3.132, 8.771], [-4.935, 3.132, 8.771], [-19.894, 3.132, 8.771], [-14.29, 5.002, 8.779], [-9.304, 5.002, 8.779], [-4.318, 5.002, 8.779], [-19.276, 5.002, 8.779], [-11.794, 0.38, 10.229], [-6.808, 0.38, 10.229], [-1.822, 0.38, 10.229], [-16.78, 0.38, 10.229], [-12.416, 2.248, 10.294], [-7.429, 2.248, 10.294], [-2.443, 2.248, 10.294], [-17.402, 2.248, 10.294], [-14.93, 0.447, 10.305], [-9.943, 0.447, 10.305], [-4.957, 0.447, 10.305], [-19.916, 0.447, 10.305], [-14.379, 2.203, 10.372], [-9.393, 2.203, 10.372], [-4.407, 2.203, 10.372], [-19.366, 2.203, 10.372], [-14.396, 4.893, 11.823], [-9.393, 4.89, 11.814], [-4.411, 4.897, 11.822], [-19.377, 4.899, 11.826], [-14.94, 3.131, 11.884], [-9.945, 3.134, 11.874], [-4.94, 3.132, 11.885], [-19.898, 3.13, 11.894], [-12.43, 4.919, 11.857], [-7.426, 4.923, 11.876], [-2.428, 4.936, 11.897], [-17.405, 4.94, 11.905], [-11.796, 3.066, 11.925], [-6.796, 3.06, 11.953], [-1.81, 3.061, 11.967], [-16.788, 3.062, 11.968], [-14.298, 2.315, 13.418], [-9.308, 2.302, 13.4], [-4.309, 2.32, 13.422], [-19.265, 2.331, 13.44], [-14.928, 0.442, 13.503], [-9.936, 0.435, 13.462], [-4.934, 0.442, 13.485], [-19.862, 0.438, 13.526], [-12.453, 2.216, 13.417], [-7.46, 2.224, 13.448], [-2.453, 2.243, 13.485], [-17.412, 2.248, 13.503], [-11.897, 0.465, 13.502], [-6.917, 0.466, 13.558], [-1.917, 0.481, 13.586], [-16.887, 0.482, 13.589], [-11.88, 3.156, 14.903], [-6.936, 3.152, 14.971], [-1.901, 3.177, 14.997], [-16.815, 3.171, 15.001], [-12.448, 4.894, 14.993], [-7.49, 4.9, 15.043], [-2.466, 4.921, 15.087], [-17.345, 4.929, 15.134], [-14.865, 3.142, 15.198], [-9.955, 3.119, 15.094], [-4.972, 3.148, 15.116], [-19.868, 3.154, 15.173], [-14.277, 5.013, 15.197], [-9.332, 4.975, 15.173], [-4.32, 4.996, 15.198], [-19.204, 4.999, 15.256], [-11.845, 0.349, 16.519], [-6.861, 0.396, 16.553], [-1.763, 0.43, 16.56], [-16.607, 0.426, 16.59], [-12.315, 2.198, 16.441], [-7.602, 2.189, 16.463], [-2.526, 2.204, 16.503], [-17.355, 2.176, 16.522], [-14.724, 0.498, 16.784], [-9.992, 0.434, 16.683], [-5.0, 0.486, 16.686], [0.1, 0.483, 16.766], [-14.21, 2.265, 16.906], [-9.495, 2.2, 16.741], [-4.402, 2.219, 16.693], [-19.237, 2.218, 16.757], [-15.962, 2.453, 18.842], [-13.121, 2.571, 18.766], [-10.19, 2.503, 18.721], [-7.333, 2.478, 18.961], [-4.505, 2.54, 18.733], [-1.664, 2.46, 18.932], [-18.793, 2.552, 18.75], [-15.968, 5.1, 18.797], [-13.054, 5.23, 18.656], [-10.15, 5.14, 18.963], [-7.368, 5.153, 18.711], [-4.508, 5.179, 18.912], [-1.735, 5.125, 18.724], [-18.817, 5.199, 18.864], [-17.381, 3.781, 20.769], [-14.512, 3.867, 20.745], [-11.676, 3.767, 20.716], [-8.752, 3.828, 20.805], [-5.91, 3.814, 20.79], [-3.082, 3.82, 20.791], [-0.264, 3.844, 20.783], [-17.339, 1.117, 20.787], [-14.476, 1.146, 20.756], [-11.663, 1.119, 20.755], [-8.782, 1.14, 20.807], [-5.929, 1.126, 20.8], [-3.088, 1.136, 20.802], [-0.24, 1.141, 20.799], [-15.911, 2.474, 22.723], [-13.062, 2.474, 22.723], [-10.213, 2.474, 22.723], [-7.363, 2.474, 22.723], [-4.514, 2.474, 22.723], [-1.665, 2.474, 22.723], [-18.761, 2.474, 22.723], [-15.911, 5.16, 22.723], [-13.062, 5.16, 22.723], [-10.213, 5.16, 22.723], [-7.363, 5.16, 22.723], [-4.514, 5.16, 22.723], [-1.665, 5.16, 22.723], [-18.761, 5.16, 22.723], [-17.336, 3.817, 24.668], [-14.487, 3.817, 24.668], [-11.637, 3.817, 24.668], [-8.788, 3.817, 24.668], [-5.939, 3.817, 24.668], [-3.089, 3.817, 24.668], [-0.24, 3.817, 24.668], [-17.336, 1.13, 24.668], [-14.487, 1.13, 24.668], [-11.637, 1.13, 24.668], [-8.788, 1.13, 24.668], [-5.939, 1.13, 24.668], [-3.089, 1.13, 24.668], [-0.24, 1.13, 24.668]]}, "structure_relaxed_by_DFT": {"cell_angstrom": [[0.0, 5.373, 0.0], [-19.945, 0.0, 0.0], [0.0, 0.0, 30.169]], "elements": ["O", "O", "O", "O", "Ga", "Ga", "Ga", "Ga", "Li", "Li", "Li", "Li", "O", "O", "O", "O", "O", "O", "O", "O", "Li", "Li", "Li", "Li", "Ga", "Ga", "Ga", "Ga", "O", "O", "O", "O", "O", "O", "O", "O", "Ga", "Ga", "Ga", "Ga", "Li", "Li", "Li", "Li", "O", "O", "O", "O", "O", "O", "O", "O", "Li", "Li", "Li", "Li", "Ga", "Ga", "Ga", "Ga", "O", "O", "O", "O", "O", "O", "O", "O", "Ga", "Ga", "Ga", "Ga", "Li", "Li", "Li", "Li", "O", "O", "O", "O", "O", "O", "O", "O", "Li", "Li", "Li", "Li", "Ga", "Ga", "Ga", "Ga", "O", "O", "O", "O", "O", "O", "O", "O", "Ga", "Ga", "Ga", "Ga", "Li", "Li", "Li", "Li", "O", "O", "O", "O", "O", "O", "O", "O", "Li", "Li", "Li", "Li", "Ga", "Ga", "Ga", "Ga", "O", "O", "O", "O", "Pd", "Pd", "Pd", "Pd", "Pd", "Pd", "Pd", "Pd", "Pd", "Pd", "Pd", "Pd", "Pd", "Pd", "Pd", "Pd", "Pd", "Pd", "Pd", "Pd", "Pd", "Pd", "Pd", "Pd", "Pd", "Pd", "Pd", "Pd", "Pd", "Pd", "Pd", "Pd", "Pd", "Pd", "Pd", "Pd", "Pd", "Pd", "Pd", "Pd", "Pd", "Pd", "Pd", "Pd", "Pd", "Pd", "Pd", "Pd", "Pd", "Pd", "Pd", "Pd", "Pd", "Pd", "Pd", "Pd"], "positions_angstrom": [[-14.31, 4.988, 5.5], [-9.324, 4.988, 5.5], [-4.338, 4.988, 5.5], [-19.297, 4.988, 5.5], [-15.015, 3.453, 5.855], [-10.028, 3.453, 5.855], [-5.042, 3.453, 5.855], [-0.056, 3.453, 5.855], [-12.487, 4.929, 5.558], [-7.501, 4.929, 5.558], [-2.515, 4.929, 5.558], [-17.474, 4.929, 5.558], [-11.775, 3.11, 5.654], [-6.789, 3.11, 5.654], [-1.803, 3.11, 5.654], [-16.762, 3.11, 5.654], [-14.282, 2.325, 7.083], [-9.296, 2.325, 7.083], [-4.309, 2.325, 7.083], [-19.268, 2.325, 7.083], [-14.899, 0.525, 7.061], [-9.912, 0.525, 7.061], [-4.926, 0.525, 7.061], [-19.885, 0.525, 7.061], [-12.434, 2.236, 7.132], [-7.447, 2.236, 7.132], [-2.461, 2.236, 7.132], [-17.42, 2.236, 7.132], [-11.877, 0.49, 7.204], [-6.891, 0.49, 7.204], [-1.905, 0.49, 7.204], [-16.864, 0.49, 7.204], [-11.88, 3.174, 8.642], [-6.894, 3.174, 8.642], [-1.908, 3.174, 8.642], [-16.867, 3.174, 8.642], [-12.438, 4.931, 8.702], [-7.452, 4.931, 8.702], [-2.466, 4.931, 8.702], [-17.425, 4.931, 8.702], [-14.908, 3.132, 8.771], [-9.921, 3.132, 8.771], [-4.935, 3.132, 8.771], [-19.894, 3.132, 8.771], [-14.29, 5.002, 8.779], [-9.304, 5.002, 8.779], [-4.318, 5.002, 8.779], [-19.276, 5.002, 8.779], [-11.794, 0.38, 10.229], [-6.808, 0.38, 10.229], [-1.822, 0.38, 10.229], [-16.78, 0.38, 10.229], [-12.416, 2.248, 10.294], [-7.429, 2.248, 10.294], [-2.443, 2.248, 10.294], [-17.402, 2.248, 10.294], [-14.93, 0.447, 10.305], [-9.943, 0.447, 10.305], [-4.957, 0.447, 10.305], [-19.916, 0.447, 10.305], [-14.379, 2.203, 10.372], [-9.393, 2.203, 10.372], [-4.407, 2.203, 10.372], [-19.366, 2.203, 10.372], [-14.39, 4.889, 11.814], [-9.388, 4.887, 11.807], [-4.405, 4.894, 11.814], [-19.374, 4.895, 11.819], [-14.94, 3.131, 11.886], [-9.949, 3.135, 11.874], [-4.943, 3.134, 11.885], [-19.9, 3.129, 11.896], [-12.429, 4.916, 11.858], [-7.424, 4.922, 11.874], [-2.426, 4.934, 11.898], [-17.403, 4.94, 11.908], [-11.798, 3.061, 11.916], [-6.797, 3.059, 11.942], [-1.811, 3.055, 11.961], [-16.788, 3.059, 11.96], [-14.293, 2.308, 13.409], [-9.304, 2.298, 13.386], [-4.308, 2.317, 13.412], [-19.26, 2.326, 13.431], [-14.923, 0.436, 13.503], [-9.933, 0.434, 13.461], [-4.929, 0.441, 13.486], [-19.86, 0.434, 13.531], [-12.449, 2.207, 13.413], [-7.456, 2.22, 13.441], [-2.453, 2.238, 13.483], [-17.407, 2.244, 13.499], [-11.888, 0.459, 13.486], [-6.907, 0.466, 13.532], [-1.917, 0.477, 13.572], [-16.881, 0.48, 13.574], [-11.862, 3.152, 14.882], [-6.927, 3.156, 14.949], [-1.894, 3.178, 14.981], [-16.798, 3.174, 14.982], [-12.43, 4.889, 14.985], [-7.485, 4.901, 15.02], [-2.474, 4.916, 15.075], [-17.342, 4.926, 15.121], [-14.846, 3.134, 15.201], [-9.942, 3.124, 15.073], [-4.972, 3.147, 15.106], [-19.866, 3.151, 15.165], [-14.26, 5.005, 15.174], [-9.324, 4.973, 15.142], [-4.323, 4.987, 15.178], [-19.197, 4.989, 15.233], [-11.817, 0.351, 16.494], [-6.859, 0.417, 16.509], [-1.757, 0.442, 16.521], [-16.592, 0.444, 16.551], [-12.254, 2.206, 16.435], [-7.586, 2.216, 16.458], [-2.52, 2.213, 16.493], [-17.34, 2.191, 16.499], [-14.706, 0.494, 16.763], [-9.959, 0.433, 16.668], [-4.999, 0.484, 16.672], [0.107, 0.477, 16.747], [-14.168, 2.26, 16.866], [-9.479, 2.208, 16.677], [-4.391, 2.213, 16.632], [-19.22, 2.207, 16.703], [-15.953, 2.517, 18.825], [-13.104, 2.519, 18.754], [-10.16, 2.481, 18.677], [-7.32, 2.522, 18.956], [-4.491, 2.473, 18.695], [-1.654, 2.51, 18.934], [-18.79, 2.492, 18.72], [-15.992, 5.166, 18.776], [-13.093, 5.18, 18.642], [-10.178, 5.12, 18.943], [-7.402, 5.198, 18.666], [-4.515, 5.116, 18.896], [-1.742, 5.177, 18.69], [-18.82, 5.142, 18.851], [-17.362, 3.798, 20.742], [-14.498, 3.86, 20.708], [-11.679, 3.776, 20.693], [-8.77, 3.826, 20.768], [-5.922, 3.821, 20.76], [-3.086, 3.818, 20.761], [-0.252, 3.833, 20.755], [-17.357, 1.142, 20.744], [-14.491, 1.138, 20.727], [-11.669, 1.135, 20.71], [-8.783, 1.137, 20.759], [-5.928, 1.13, 20.751], [-3.097, 1.136, 20.754], [-0.249, 1.129, 20.757], [-15.915, 2.475, 22.66], [-13.065, 2.475, 22.66], [-10.216, 2.475, 22.66], [-7.367, 2.475, 22.66], [-4.517, 2.475, 22.66], [-1.668, 2.475, 22.66], [-18.764, 2.475, 22.66], [-15.915, 5.162, 22.66], [-13.065, 5.162, 22.66], [-10.216, 5.162, 22.66], [-7.367, 5.162, 22.66], [-4.517, 5.162, 22.66], [-1.668, 5.162, 22.66], [-18.764, 5.162, 22.66], [-17.339, 3.818, 24.606], [-14.49, 3.818, 24.606], [-11.641, 3.818, 24.606], [-8.791, 3.818, 24.606], [-5.942, 3.818, 24.606], [-3.093, 3.818, 24.606], [-0.243, 3.818, 24.606], [-17.339, 1.132, 24.606], [-14.49, 1.132, 24.606], [-11.641, 1.132, 24.606], [-8.791, 1.132, 24.606], [-5.942, 1.132, 24.606], [-3.093, 1.132, 24.606], [-0.243, 1.132, 24.606]]}, "run_times": ["search of a film's placings with PET-MAD (184 atoms): 147 s on 16 vCPUs (AMD EPYC).", "r²SCAN+rVV10 relaxation of a slab, 5 runs (56 to 184 atoms): 89 to 787 s each on 16 vCPUs (AMD EPYC, Intel Xeon).", "r²SCAN+rVV10 levels of a slab (184 atoms): 259 s on 16 vCPUs (AMD EPYC)."]}